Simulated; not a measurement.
{"formula": "YSc2CuAl3Ge2", "space_group": "Amm2", "property": "optical response and colour of a metal", "method": {"name": "r²SCAN", "program": "dft", "known_error": "In our tests on 21 metals, its reflectance near 633 nm missed the measured one by 4 percentage points in the median, but by 19 to 28 in copper, TiN and AuAl₂, and in an earlier test by 38 in VN."}, "notes": ["The spectrum is that of independent particles, without local fields or spin–orbit coupling. The free electrons' damping isn't calculated, but taken as 0.1 eV. The transitions between bands are smeared by 0.1 eV, and their lifetimes, which would smooth peaks and dips, are left out.", "A reflectance is a flat surface's at normal incidence, and the colour is that of its mirror reflection in daylight. They and ε are means over polarisations. The film is free-standing and has that mean ε, and the sunlight is AM1.5G. The sphere is far smaller than the wavelength, and a value for a range is a mean over photon energy.", "The lowest plasmon is taken as the first energy at which ε₁ rises through zero with an ε₂ under 2, or under 5 if that zero is sharp. The strongest peak of energy loss can lie far higher. Over 8 eV ε₁ often grazes zero, so the plasmon can be many eV wide, and another zero could have counted. Its energy hasn't been tested against measurement."], "values": {"unscreened_plasma_energy_of_free_electrons_eV": 3.46, "least_unscreened_plasma_energy_over_polarisations_eV": 2.87, "polarisation_of_plasmon_and_onset": "along c", "lowest_plasmon_eV": 15.69, "interband_onset_eV": null, "reflectance_percent": {"450 nm": 51, "550 nm": 53, "633 nm": 56, "650 nm": 56}, "permittivity_at_633_nm": {"ε1": 1.8, "ε2": 25}, "interband_ε2": {"0.5 eV": 30, "0.75 eV": 19, "1 eV": 20, "1.25 eV": 31, "1.5 eV": 31, "2 eV": 24, "3 eV": 15, "5 eV": 9.0}, "colour_CIELAB": {"L*": 78, "a*": 0, "b*": 2, "C*": 2}, "sunlight_absorbed_by_an_opaque_piece_percent": 45, "daylight_through_a_10_nm_film_percent": 20, "width_of_hyperbolic_range_eV": 0.0, "absorption_of_a_small_sphere_in_water_um2_per_um3": {"400 to 700 nm": 13, "700 to 1350 nm": 3.9}, "mean_interband_ε2_from_800_to_2500_nm": 25}, "structure": {"cell": {"a": 4.033, "b": 11.861, "c": 6.768}, "sites": [["Y", "2a", 0, 0, 0], ["Sc", "4d", 0, 0.202, 0.3952], ["Cu", "2a", 0, 0, 0.5803], ["Al", "2b", 0.5, 0, 0.3588], ["Al", "4e", 0.5, 0.1176, 0.7089], ["Ge", "4e", 0.5, 0.1722, 0.0969]], "relaxed_in": "r²SCAN", "starting_structure": "a calculated one from the Open Quantum Materials Database"}, "ground_state": {"method": "r²SCAN", "program": "dft", "energy_above_hull_meV_per_atom": 9, "magnetic_order": "none"}, "notes_on_the_results": {"notes": ["The free electrons' plasma energy is 3.46 eV (2.9 along a, 3.6 along b and 3.8 along c). The plasmon is given for light polarised along c, where the crystal conducts best. That polarisation's ε₁ first rises through zero at 0.84 eV, but with an ε₂ of 19 that is too damped to count as a plasmon. The lowest zero that is sharp, or has little loss, is the plasmon at 15.69 eV.", "Up to 8 eV, the mean ε₂ of the transitions between bands has a local peak of 32 at 1.4 eV. For light polarised along c, the ε₂ of the transitions between bands is already over 1 at 0.3 eV, the lowest energy that is looked at, so no onset is given. A clear window, in which it stays under 1 just above the plasmon, is looked for only where the plasmon lies under 5 eV.", "At 633 nm, depending on the polarisation, it reflects 50% along a, 58% along b and 59% along c, a contrast of 9 points.", "The absorption of a small sphere of it in water has no strong, clear peak between 0.5 and 5 eV, but rises to 59 μm² per μm³ by 5 eV. The sphere's plasmon needs ε₁ near −3.5 and a small ε₂.", "From 2.27 eV to 3.93 eV, ε₁ is negative for one polarisation and positive for another, and that is the widest of several such stretches. But to count as hyperbolic it has to be larger in size than ε₂ in both, and no such range is 0.05 eV wide. Within that stretch it comes nearest at 3.20 eV, where ε is 7.3 + 13i along a, −4.2 + 15i along b and −0.52 + 15i along c."]}, "run_times": {"this_property": ["r²SCAN single point with independent-particle optics (9 atoms, 420 k-points, 210-point k-mesh for the optics, 109 bands, k·p interpolation between the k-points): 88 s on 4 vCPUs (AMD EPYC)."]}}